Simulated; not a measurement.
{"series": "Knocking Hf, kicked with all its shared ligands, off amorphous HfO₂ with 6.7 OH per nm², along the normal, after a modification (OH replaced by Br)", "what_changes": "the coverage, and with it the site", "about": "These values are gathered from the members' own records, and the series may have further members that aren't given here. A pair of members is compared in the methods that have both. The methods disagree on it if two put it in opposite orders, each by more than any stated margin, and it's otherwise too close to tell if one is within that margin. Signs are counted likewise. A percentage is null where the mean size is within the margin. Agreement between methods doesn't show that they're right.", "quantities": [{"quantity": "the least kick that takes it off, in eV", "methods_and_checks": ["Molecular dynamics in r²SCAN in VASP, on few k-points, with each threshold found to within 3%. Where surfaces are compared, each has one site, chosen for its few bonds to the host, and beside a foreign atom if any is. It needn't be the easiest site. A group's atoms all get the same velocity, and the threshold for a recoil of just one of them could be quite different. A sample was searched again in other functionals. Three thresholds in r²SCAN were checked against electron-beam damage. A threshold's largest part is the energy to free an atom, which was checked by 24 elements' cohesive energies, without zero-point or spin–orbit terms. In r²SCAN those are a mean of 0.36 eV (6%) off, and the differences between elements 0.51 eV (25%), of which 94% have the right sign. The three thresholds meet the marks that were set beforehand, and those differences miss theirs, of 20%. Neither check has a surface of this sort, so it's unchecked."], "members": [{"member": "4 in the cell, or 3.3 per nm²: HfBr₂ from atom 82, with 7 bonds to Hf and O", "note": "HfBr₂(OH)₂ leaves. Its own record lists doubts.", "r²SCAN": 22.9}, {"member": "6 in the cell, or 5.0 per nm²: HfBr₃ from atom 63, with 6 bonds to Hf and O", "note": "The search was stopped unfinished, for want of computing time. A kick of 10.14 eV took the Hf off, as HfBr₃(OH). The threshold may be much lower. Its own record lists doubts."}, {"member": "8 in the cell, or 6.7 per nm²: HfBr₃ from atom 63, with 3 bonds to Hf and O", "note": "HfBr₃O leaves. Its own record lists doubts.", "r²SCAN": 10.4}]}, {"quantity": "the frozen removal energy, in eV", "methods_and_checks": ["In VASP, on few k-points. The energy to take the kicked atoms far away with every atom frozen, theirs and the slab's, as single points on the r²SCAN structure. The slab and the free atoms are each neutral, and each the lowest that a few starting spins led to. The other methods start from r²SCAN's electronic states, and only rVV10 has long-range dispersion. Nothing relaxes, so it's more than a desorption energy. It can't be measured."], "members": [{"member": "4 in the cell, or 3.3 per nm²: HfBr₂ from atom 82, with 7 bonds to Hf and O", "note": "Its own record lists doubts.", "r²SCAN": 20.32, "r²SCAN+rVV10": 20.94, "PBEsol": 20.04, "RPBE": 17.36, "HSE06": 20.25}, {"member": "6 in the cell, or 5.0 per nm²: HfBr₃ from atom 63, with 6 bonds to Hf and O", "note": "Its own record lists doubts.", "r²SCAN": 14.24, "r²SCAN+rVV10": 14.84, "PBEsol": 14.11, "RPBE": 11.77, "HSE06": 13.97}, {"member": "8 in the cell, or 6.7 per nm²: HfBr₃ from atom 63, with 3 bonds to Hf and O", "note": "Its own record lists doubts.", "r²SCAN": 8.41, "r²SCAN+rVV10": 8.96, "PBEsol": 8.52, "RPBE": 6.94, "HSE06": 8.1}], "agreement": {"margin": 0.1, "all methods": {"on_each_member's_sign": {"agree": 3, "disagree": 0}, "on_each_pair's_order": {"agree": 3, "disagree": 0}}, "r²SCAN+rVV10 against r²SCAN": {"on_each_member's_sign": {"agree": 3, "disagree": 0}, "on_each_pair's_order": {"agree": 3, "disagree": 0}, "mean_difference": 0.59, "mean_absolute_difference_as_percent_of_the_mean_size": 4.1, "mean_absolute_difference_in_changes_between_members_as_percent_of_their_mean_size": 0.6}, "PBEsol against r²SCAN": {"on_each_member's_sign": {"agree": 3, "disagree": 0}, "on_each_pair's_order": {"agree": 3, "disagree": 0}, "mean_difference": -0.1, "mean_absolute_difference_as_percent_of_the_mean_size": 1.2, "mean_absolute_difference_in_changes_between_members_as_percent_of_their_mean_size": 3.3}, "RPBE against r²SCAN": {"on_each_member's_sign": {"agree": 3, "disagree": 0}, "on_each_pair's_order": {"agree": 3, "disagree": 0}, "mean_difference": -2.3, "mean_absolute_difference_as_percent_of_the_mean_size": 16.1, "mean_absolute_difference_in_changes_between_members_as_percent_of_their_mean_size": 12.5}, "HSE06 against r²SCAN": {"on_each_member's_sign": {"agree": 3, "disagree": 0}, "on_each_pair's_order": {"agree": 3, "disagree": 0}, "mean_difference": -0.217, "mean_absolute_difference_as_percent_of_the_mean_size": 1.5, "mean_absolute_difference_in_changes_between_members_as_percent_of_their_mean_size": 2.0}}}]}